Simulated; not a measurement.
{"formula": "CsUTaS6", "space_group": "P312", "property": "orbital make-up of the electronic states", "method": {"name": "r²SCAN+rVV10, with Löwdin's projections of the states", "program": "our DFT code", "known_error": "In our tests on 61 crystals, our DFT code and VASP agreed within 0.05 eV on a centre and 1 point on a share nine times in ten, but another choice of orbitals often changes a share by 10 to 60% of itself, and typically moves a centre by 0.1 eV, or by 0.3 for an early metal's d and 0.7 for a metal's p."}, "notes": ["Our DFT code projects the states on free atoms' orbitals, made orthogonal by Löwdin's method, and our own script averages over energy, so counts and shares are approximate.", "A shell's centre is the mean energy of the middle 80% of its filled states, over all its element's atoms, and its marks are the means around their 10% and 90% points. Its count includes its share of the bonds, so a formally empty shell has one too.", "Energies are from the valence-band top, and states are counted down to −12 eV, or −17 for Cs 5p, U 6d, Ta 5d and S 3p. A shell may have gaps between its marks, so its centre is a mean and needn't be a level. Weight in a distant band can pull a mark far out, and the centre too.", "In reality the 5f states of U are much changed by spin–orbit coupling and by correlation, which are left out, so their figures are only a rough guide.", "The shares of the highest filled and the lowest empty state are means over any states that are degenerate with them. Those within 0.3 eV can differ, since a flatter band nearby can outweigh that state.", "The rest of the states lies in shells that aren't named, such as most elements' outer s, or in no orbital, as between the atoms. Most metals' empty p shells aren't projected on, so their neighbours' counts and shares take in part of that weight.", "The empty d shell of Cs isn't projected on, so the other atoms' shares take in part of that weight.", "The d shell of U is wide enough to take in part of the neighbours' states, so its weight in the filled states can be too high.", "These states are calculated without spin–orbit coupling, which would split Cs 5p and Ta 5d.", "The remaining notes are on the crystal's structure and ground state.", "The gap in r²SCAN+rVV10 is typically 20 to 30% too narrow, by our tests.", "With spin–orbit coupling a gap in r²SCAN+rVV10 is usually too narrow, so it needn't be nearer the real one than the gap without."], "structure": {"cell": {"a": 6.453, "c": 7.877}, "sites": [["Cs", "1a", 0, 0, 0], ["U", "1d", "1/3", "2/3", 0.5], ["Ta", "1f", "2/3", "1/3", 0.5], ["S", "6l", 0.383, 0.0119, 0.3166]], "relaxed_in": "r²SCAN+rVV10", "starting_structure": "a calculated one from the Alexandria database"}, "values": {"filled_shells": {"Cs 5p": {"electrons_per_atom": 6.0, "centre_eV": -7.34, "lower_mark_eV": -7.4, "upper_mark_eV": -7.2}, "U 6d": {"electrons_per_atom": 2.9, "centre_eV": null, "lower_mark_eV": null, "upper_mark_eV": -1.1}, "U 5f": {"electrons_per_atom": 2.8, "centre_eV": -1.03, "lower_mark_eV": -2.6, "upper_mark_eV": -0.4}, "Ta 5d": {"electrons_per_atom": 3.5, "centre_eV": null, "lower_mark_eV": null, "upper_mark_eV": -1.8}, "S 3p": {"electrons_per_atom": 4.4, "centre_eV": -1.85, "lower_mark_eV": -3.5, "upper_mark_eV": -0.4}}, "shares_within_0.3_eV_of_the_valence_band_top_percent": {"S 3p": 87, "U 5f": 8, "U 6d": 1, "Ta 5d": 1, "the rest": 3}, "shares_within_0.3_eV_of_the_conduction_band_bottom_percent": {"U 5f": 81, "Ta 5d": 10, "S 3p": 6, "U 6d": 1, "the rest": 2}, "shares_of_the_highest_filled_state_percent": {"S 3p": 90, "U 5f": 6, "the rest": 4}, "shares_of_the_lowest_empty_state_percent": {"U 5f": 98, "S 3p": 1, "the rest": 1}}, "ground_state": {"method": "r²SCAN+rVV10", "program": "our DFT code", "energy_above_hull_meV_per_atom": 107, "magnetic_order": "none"}, "notes_on_the_results": {"notes": ["Part of U 6d lies far down, among the s bands, which pull its lower mark down to −11.9 eV, and can pull its centre too, which comes out at −4.56 eV, so neither is given as a value.", "Part of Ta 5d lies far down, among the s bands, which pull its lower mark down to −9.6 eV, and can pull its centre too, which comes out at −3.40 eV, so neither is given as a value.", "The highest energy at which Cs 5p holds most of the states is −7.26 eV, and the next band begins 3.00 eV above that."]}, "run_times": {"this_property": ["Our DFT code, r²SCAN+rVV10 single point with density of states (9 atoms, 100 k-points, 700-point k-mesh for the density of states): 29 s on 16 vCPUs (Intel Xeon)."]}}